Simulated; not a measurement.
{"formula": "YOs2", "space_group": "P6_3/mmc", "property": "electric field gradients and quadrupole couplings", "method": {"name": "r²SCAN", "program": "dft", "known_error": "These runs use's own PAW data, which differ from the ground state's."}, "notes": ["The gradients are for atoms at rest. Vzz is the tensor's principal value of largest size. A coupling is the size of eQVzz/h, for the isotope's tabulated quadrupole moment Q (Stone, IAEA, INDC(NDS)-0833, 2021). A site's number counts its element's sites in the structure's order.", "Spin–orbit coupling is left out, which can move the gradients at and beside Os. In our tests it moved some heavy elements' by next to nothing, and Bi's in Bi₂Se₃ by over half."], "caution": "Some of these results are doubtful; see the notes after them.", "structure": {"cell": {"a": 5.27, "c": 8.915}, "sites": [["Y", "4f", "1/3", "2/3", 0.0657], ["Os", "2a", 0, 0, 0], ["Os", "6h", 0.8289, 0.6578, 0.25]], "relaxed_in": "r²SCAN", "starting_structure": "a calculated one from the Materials Project"}, "values": {"sites": {"Y": {"Vzz_1e21_V_per_m2": -0.64, "asymmetry": 0.0}, "Os1": {"Vzz_1e21_V_per_m2": -21.9, "asymmetry": 0.0, "Vzz_axis": "along c", "isotope": "189Os", "quadrupole_coupling_size_MHz": 455, "highest_NQR_line_MHz": 227}, "Os2": {"Vzz_1e21_V_per_m2": -15.0, "asymmetry": 0.21, "Vzz_axis": "at right angles to c", "isotope": "189Os", "quadrupole_coupling_size_MHz": 312, "highest_NQR_line_MHz": 157}}}, "ground_state": {"method": "r²SCAN", "program": "dft", "energy_above_hull_meV_per_atom": 0, "magnetic_order": "none"}, "notes_on_the_results": {"notes": ["At Os2, a coarser mesh of k-points changes the gradient by 6%.", "By Löwdin's projections in the DFT code, Os1's d orbitals hold 7.01 electrons, and dxy + dx²−y² − (dxz + dyz)/2 − dz² is +0.20, with z along the axis of Vzz; Os2's d orbitals hold 6.95 electrons, and dxy + dx²−y² − (dxz + dyz)/2 − dz² is +0.23, with z along the axis of Vzz. These counts move charge from anions to cations, so they compare only between sites with like neighbours, and to about 0.03 electron. A positive imbalance makes Vzz more positive, but uneven p orbitals, which aren't counted, often outweigh it.", "At Y, a coarser mesh of k-points may change the gradient by up to a quarter, or by 0.04 × 10²¹ V/m² where it is small.", "We haven't compared a gradient at Os1 and Os2 with measurement, so the known error doesn't cover it.", "The remaining notes are on the crystal's structure and ground state.", "Learned potentials relaxed some other structures of this formula and put them higher, and DFT didn't calculate them, so one may still be lower."]}, "run_times": {"this_property": ["r²SCAN single point with electric field gradients (12 atoms, 1,008 k-points): 62 s on 4 vCPUs (Intel Xeon).", "r²SCAN single point with electric field gradients on a coarser k-mesh as a check (12 atoms, 600 k-points): 38 s on 4 vCPUs (Intel Xeon).", "r²SCAN single point (12 atoms, 600 k-points): 27 s on 4 vCPUs (AMD EPYC).", "Together these used 8.5 vCPU-minutes."]}}